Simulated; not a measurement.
{"formula": "BaPtGa", "space_group": "P2_13", "property": "Bader charges", "method": {"name": "r²SCAN, with Bader's analysis of the density", "program": "our DFT code", "known_error": "In our tests on over 100 crystals, our DFT code's and VASP's mean charges of an element differed by 0.01 e in the median, and by about 0.3 e at most, in perchlorates, where our DFT code's match a calculation with all the electrons."}, "notes": ["A Bader charge is not an oxidation state: in a salt it's usually smaller, and in an alloy it also counts how the atoms share the space.", "Our own script averages the atoms' charges, and gives any maximum of the density on a bond between two like atoms of a non-metal or metalloid to those atoms.", "Electrons between the atoms, as in an electride, count as an atom's unless the density has a maximum there.", "The values leave out spin–orbit coupling."], "values": {"mean_charges_e": {"Ba": 1.28, "Pt": -1.47, "Ga": 0.19}, "mean_basin_volumes_Å3": {"Ba": 28.4, "Pt": 31.9, "Ga": 20.9}}, "structure": {"cell": {"a": 6.873}, "sites": [["Ba", "4a", 0.0954, 0.0954, 0.0954], ["Pt", "4a", 0.8338, 0.8338, 0.8338], ["Ga", "4a", 0.4006, 0.4006, 0.4006]], "relaxed_in": "r²SCAN", "starting_structure": "a calculated one, made by putting other elements into a structure from the Materials Project or the Crystallography Open Database and relaxing it with the learned potential PET-OMat"}, "ground_state": {"method": "r²SCAN", "program": "our DFT code", "energy_above_hull_meV_per_atom": 0, "magnetic_order": "none"}, "run_times": {"this_property": ["Our DFT code, r²SCAN single point with Bader charges (12 atoms, 250 k-points): 37 s on 4 vCPUs (AMD EPYC)."]}}